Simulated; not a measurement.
{"formula": "CsMgFe2I8", "space_group": "P1", "property": "magnetic ordering temperature, exchange couplings and magnons", "method": {"name": "r²SCAN+U+rVV10 (U = 2.5 eV on Fe) fit to collinear orders' energies, with a classical Monte Carlo", "program": "The DFT code and UppASD 6.0.2", "known_error": "On oxides and fluorides with a U it was mostly too low, and came within a quarter of the measured ordering temperature for 7 of 9 in our first test but only 1 of 11 in a second, where it gave 0.1 to 2 times the measured one, and it was far too high for a ferromagnetic iodide."}, "notes": ["The couplings are from the energies of collinear orders, with the relaxed crystal held. 20 runs were made, in cells of up to 48 atoms. The k-meshes have 12 to 24 points.", "The Curie–Weiss temperature is much rougher than an ordering temperature, and can have the wrong sign where couplings compete.", "A coupling's neighbours are the number of such pairs that an atom of its first site has, on average.", "With a U the couplings and magnons may still be too strong. Classical spins order too low, which can hide that in the temperature.", "An element's sites are numbered as they come in the structure.", "The values leave out spin–orbit coupling.", "The remaining notes are on the crystal's structure and ground state.", "In our tests on five chlorides and bromides, the gap in r²SCAN with a U was up to 1.5 eV too narrow.", "With spin–orbit coupling a gap in r²SCAN+U+rVV10 is usually too narrow, so it needn't be nearer the real one than the gap without.", "r²SCAN+U+rVV10 can choose the wrong magnetic order, or give one to a crystal that really has none.", "With a U, an order of the d orbitals can distort a crystal far more than it really does."], "caution": "Some of these results are doubtful; see the notes after them.", "values": {"neel_temperature_K": null, "mean_field_temperature_K": 19, "curie_weiss_temperature_K": -42, "model_keeps_the_order": true, "magnon_bandwidth_meV": 3.6, "fastest_magnon_speed_km_per_s": 1.3, "mean_spins_with_what_they_induce_μB": {"Fe1": 5.0, "Fe2": 4.0}, "chief_couplings": [{"pair": "Fe1–Fe2", "distance_Å": 6.51, "neighbours": 1, "spins": "parallel", "J_meV": -0.45}, {"pair": "Fe1–Fe2", "distance_Å": 6.53, "neighbours": 1, "spins": "opposed", "J_meV": -0.75}, {"pair": "Fe1–Fe2", "distance_Å": 6.53, "neighbours": 1, "spins": "opposed", "J_meV": -0.68}, {"pair": "Fe1–Fe2", "distance_Å": 6.68, "neighbours": 1, "spins": "opposed", "J_meV": -1.05}, {"pair": "Fe1–Fe2", "distance_Å": 6.71, "neighbours": 1, "spins": "parallel", "J_meV": -0.81}, {"pair": "Fe1–Fe2", "distance_Å": 6.77, "neighbours": 1, "spins": "opposed", "J_meV": -1.31}, {"pair": "Fe1–Fe1", "distance_Å": 7.24, "neighbours": 2, "spins": "parallel", "J_meV": -1.71}, {"pair": "Fe1–Fe1", "distance_Å": 7.24, "neighbours": 2, "spins": "opposed", "J_meV": -1.57}, {"pair": "Fe1–Fe1", "distance_Å": 7.24, "neighbours": 2, "spins": "opposed", "J_meV": -1.54}]}, "structure": {"cell": {"a": 7.23, "b": 7.24, "c": 11.053, "alpha": 89.95, "beta": 71.25, "gamma": 60.18}, "sites": [["Cs", "1a", 0, 0, 0], ["Mg", "1a", 0.9851, 0.5068, 0.5292], ["Fe", "1a", 0.4894, 0.7553, 0.2675], ["Fe", "1a", 0.5023, 0.2459, 0.7549], ["I", "1a", 0.0996, 0.7789, 0.3418], ["I", "1a", 0.2112, 0.5738, 0.673], ["I", "1a", 0.3237, 0.3378, 0.0077], ["I", "1a", 0.4406, 0.1205, 0.3414], ["I", "1a", 0.5503, 0.8747, 0.6709], ["I", "1a", 0.6501, 0.6758, 0.0209], ["I", "1a", 0.782, 0.4381, 0.341], ["I", "1a", 0.9069, 0.2149, 0.6738]], "relaxed_in": "r²SCAN+U+rVV10 (U = 2.5 eV on Fe)", "starting_structure": "a calculated one from the Alexandria database"}, "ground_state": {"method": "r²SCAN+U+rVV10", "program": "dft", "energy_above_hull_meV_per_atom": 68, "magnetic_order": "antiferromagnetic"}, "notes_on_the_results": {"notes": ["They are fitted to E = −Σ J e·e over pairs of unit vectors, so a positive J favours parallel spins. There are 12 couplings, out to 7.3 Å, which take in those of longer bonds. Of the couplings, 3 are too small to tell from none, and taken as none. The fit misses the energies by 0.13 meV per spin, where those energies span 7.0 meV per spin. So large a misfit could hide weak couplings that matter, so the results are rough.", "All of one atom's couplings add up to: Fe1 +5.35, Fe2 +2.53 meV. In such a sum each counts as positive where it favours this order. In the model, parallel spins lie 6.9 meV per spin above this order, with the structure held.", "In the model this order is stable against every small turn, so no spiral, canting or other order lies lower.", "In a classical Monte Carlo (UppASD) it orders at 6.3 K, against 19 K in mean field. In one direction the order has next to no stiffness, so the Monte Carlo's figure depends much on the shape of the sample that was simulated, and isn't given as a value.", "The magnons are from linear spin-wave theory without anisotropy. The long waves' speed in the slowest direction couldn't be settled.", "With the same couplings, quantum spins that all had one S would have mean-field and Curie–Weiss temperatures (S + 1)/S times as large as these classical ones. But the model's moments differ in size, and if the real spins do too, no such factor holds.", "The remaining notes are on the crystal's structure and ground state.", "The crystal's relaxation began in space group R-3 with 12 atoms in the primitive cell, and didn't keep that symmetry.", "The ground state's band edges weren't searched for again with spin–orbit coupling, so its gap with that may be too wide."]}, "run_times": {"this_property": ["r²SCAN+U+rVV10 single point, 20 runs (spin-polarised): from 47 s to 4.2 min (both of those: 48 atoms, 12 k-points) on 16 vCPUs, summing to 37 min.", "UppASD, classical Heisenberg Monte Carlo temperature scan with the model's ground state and spin waves (4 spins and 18 couplings per cell, supercells of some thousands of spins): 19 s on 16 vCPUs (AMD EPYC).", "Together these used 10 vCPU-hours."]}}